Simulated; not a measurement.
{"formula": "Bi3OsO7", "space_group": "P2_1", "property": "magnetic ordering temperature, exchange couplings and magnons", "method": {"name": "r²SCAN linear response, with a classical Monte Carlo", "program": "The DFT code and UppASD 6.0.2", "known_error": "On insulators it came within a fifth of the measured ordering temperature for 10 of 16 in our first test, but within a quarter for only 3 of 11 in a second, where it gave 0.5 to 5 times the measured one."}, "notes": ["These values belong to the calculated collinear order, which may well not be the real one, and another order would have others.", "The spins are turned slightly, with all the electrons free to relax, and the energy is mapped on E = −Σ J e·e over pairs of unit vectors, so a positive J favours parallel spins.", "The response is on a k-mesh of 60 points, with 452 empty bands and a smearing of 0.05 eV.", "The model leaves out anisotropy, which can hold a collinear order against a small gain.", "The Curie–Weiss temperature is much rougher than an ordering temperature, and can have the wrong sign where couplings compete.", "A coupling's neighbours are the number of such pairs that an atom of its first site has, on average.", "With the same couplings, quantum spins S would have mean-field and Curie–Weiss temperatures (S + 1)/S times as large as these classical ones.", "An element's sites are numbered as they come in the structure.", "The values leave out spin–orbit coupling.", "The remaining notes are on the crystal's structure and ground state.", "With spin–orbit coupling a gap in r²SCAN is usually too narrow, so it needn't be nearer the real one than the gap without.", "The magnetic orders were compared without spin–orbit coupling, which is strong on Os, and can change which is lowest.", "r²SCAN can choose the wrong magnetic order, or give one to a crystal that really has none."], "caution": "Some of these results are doubtful; see the notes after them.", "structure": {"cell": {"a": 6.648, "b": 7.535, "c": 6.67, "beta": 107.87}, "sites": [["Bi", "2a", 0.0006, 0, 0.0201], ["Bi", "2a", 0.4644, 0.2436, 0.9533], ["Bi", "2a", 0.4797, 0.9945, 0.4927], ["Os", "2a", 0.0014, 0.7418, 0.5011], ["O", "2a", 0.0208, 0.7795, 0.7937], ["O", "2a", 0.0469, 0.9918, 0.4538], ["O", "2a", 0.0673, 0.2064, 0.8087], ["O", "2a", 0.3049, 0.7077, 0.5677], ["O", "2a", 0.315, 0.2759, 0.5841], ["O", "2a", 0.3599, 0.9789, 0.1298], ["O", "2a", 0.3628, 0.5359, 0.1473]], "relaxed_in": "r²SCAN", "starting_structure": "a calculated one from the Alexandria database"}, "values": {"neel_temperature_K": null, "mean_field_temperature_K": null, "curie_weiss_temperature_K": -612, "model_keeps_the_order": false, "magnon_bandwidth_meV": null, "mean_spins_with_what_they_induce_μB": {"Os": 2.45}, "chief_couplings": [{"pair": "Os–Os", "distance_Å": 3.77, "neighbours": 2, "spins": "opposed", "J_meV": -66.9}, {"pair": "Os–Os", "distance_Å": 6.65, "neighbours": 2, "spins": "parallel", "J_meV": -4.2}, {"pair": "Os–Os", "distance_Å": 7.54, "neighbours": 2, "spins": "parallel", "J_meV": 5.4}, {"pair": "Os–Os", "distance_Å": 7.84, "neighbours": 2, "spins": "opposed", "J_meV": -5.5}]}, "ground_state": {"method": "r²SCAN", "program": "dft", "energy_above_hull_meV_per_atom": 16, "magnetic_order": "antiferromagnetic"}, "notes_on_the_results": {"notes": ["In this calculation it is an insulator. The moments on O1 (0.13 μB) and O4 (0.12 μB) count as induced, and not as spins.", "All of one atom's couplings add up to: Os +150 meV. In such a sum each counts as positive where it favours this order. The model fades them out between 7 and 14 Å, and each sum is of the faded ones, though the chief couplings are given whole. In the model, parallel spins lie 154 meV per spin above this order, with the structure held.", "Cooled in UppASD, the model ends in another collinear order, 3.3 meV per spin below this order. That gain is 4.2% of the cooled state's energy. In that state the Os–Os pairs at 6.65 Å that are parallel in this order have a mean cosine of −1.00, and the Os–Os pairs at 6.67 Å that are opposed in this order have a mean cosine of +1.00.", "In a classical Monte Carlo (UppASD) the cooled state orders at 212 K, against 607 K in mean field. Since that state isn't the collinear order that was calculated, neither of its temperatures is given as a value. Couplings from small turns may not hold so far from the calculated order, so they suggest only that turning some spins would lower it. In one direction the order has next to no stiffness, so the Monte Carlo's figure depends much on the shape of the sample that was simulated, and isn't given as a value.", "The remaining notes are on the crystal's structure and ground state.", "The crystal's relaxation began in space group C222_1 with 22 atoms in the primitive cell, and didn't keep that symmetry.", "The ground state's band edges weren't searched for again with spin–orbit coupling, so its gap with that may be too wide.", "Without a U, the gap in r²SCAN of a compound with moments on an open d shell can be several times too narrow."]}, "run_times": {"this_property": ["r²SCAN single point (44 atoms, 24 k-points, spin-polarised, light settings): 21 s on 16 vCPUs (AMD EPYC).", "r²SCAN single point with exchange couplings (44 atoms, 60 k-points, spin-polarised): 40 min on 32 vCPUs (Intel Xeon).", "UppASD, classical Heisenberg Monte Carlo temperature scan with the model's ground state (4 spins and 164 couplings per cell, supercells of some thousands of spins): 40 s on 16 vCPUs (AMD EPYC).", "Together these used 22 vCPU-hours."]}}